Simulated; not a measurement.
{"formula": "ZrSe3", "space_group": "P2_1/m", "property": "the electronic and static permittivities, Born charges and optical vibrations at Γ", "method": {"name": "the dielectric response, starting from the crystal as relaxed in HSE06", "program": "our DFT code", "run_in": "HSE06", "as_run": ["Our DFT code calculated the response to a field and the vibrations at Γ by perturbation theory in HSE06, for the relaxed crystal. The force constants come from a coarser k-mesh than usual, and are corrected by the change that r²SCAN shows between the two."], "by_quantity": ["birefringence: HSE06, of the electrons alone, at long wavelengths; in size", "refractive index: HSE06, of the electrons alone, at long wavelengths"], "in_general": "Perturbation theory gives the electronic permittivity and, except in most magnets, the Born charges. Where it can't take the ground state's functional, another stands in. Harmonic vibrations give the ions' part. Against measurements, r²SCAN's electronic permittivity was typically 5% off (HSE06's 2%), at worst 31% high or 66% low, and the top frequency 3%. Across 120 crystals, r²SCAN's static permittivity was typically 4% off below 20, and 21% above. Our DFT code gives the electrons' response and force constants. A repeat uses VASP. Our own scripts take slopes where runs give only forces or Berry phases, impose symmetry and sum rules, find the modes, and apply Gonze and Lee's formulas.", "caveats": ["Those differ slightly, which adds to the error of any difference between the runs, and can by itself fail a check."]}, "notes": ["Our DFT code calculated the response to a field and the vibrations at Γ by perturbation theory in HSE06, for the relaxed crystal. The force constants come from a coarser k-mesh than usual, and are corrected by the change that r²SCAN shows between the two."], "values": {"electronic_permittivity": 7.47, "static_permittivity": 10.3, "refractive_index": 2.734, "birefringence": 0.812, "lowest_optical_vibration_at_Γ_in_cm⁻¹": 42, "highest_vibration_at_Γ_without_the_longitudinal_shift_in_cm⁻¹": 315, "highest_vibration_at_Γ_with_the_longitudinal_shift_in_cm⁻¹": 318}, "structure": {"cell": {"a": 5.475, "b": 3.761, "c": 10.097, "beta": 97.01}, "sites": [["Zr", "2e", 0.217, 0.25, 0.3538], ["Se", "2e", 0.0325, 0.25, 0.8083], ["Se", "2e", 0.6066, 0.25, 0.8083], ["Se", "2e", 0.7385, 0.25, 0.4492]], "relaxed_in": "HSE06", "starting_structure": "a measured one from the Crystallography Open Database"}, "notes_on_the_results": {"notes": ["Electronic permittivity ε∞, with the ions held: 8.75 along b, and from 4.74 to 8.93 in the plane of a and c, with a mean of 7.47. Well below the gap and above the vibrations, the mean gives a refractive index of 2.734, and the birefringence is 0.812. Light that passes straight through the layers has indices of 2.958 and 2.988, which differ by 0.031.", "Born charges in e, as means over directions: Zr +3.25 (principal values +1.53, +2.65 and +5.58), Se1 −0.74 (principal values −1.58, −0.63 and 0.00), Se2 −0.71 (principal values −1.58, −0.59 and +0.04), Se3 −1.80 (principal values −2.41, −2.12 and −0.88).", "Static permittivity, with the ions free and the cell held: 15.0 along b, and from 5.01 to 10.9 in the plane of a and c, with a mean of 10.3. For a field straight across the layers it is 5.01. Of the 2.81 that the ions add to the mean, 2.06 comes from the vibration at 192 cm⁻¹ (kinetic energy 72% Zr and 28% Se), 0.33 from that at 221 cm⁻¹ (65% Zr and 35% Se) and 0.29 from that at 134 cm⁻¹ (99% Se). The polar vibrations' mean frequency, weighted by what each adds and taken over inverse squares, is 186 cm⁻¹. That leaves out those under 134 cm⁻¹, which together add only 0.04.", "Optical vibrations at Γ, without the longitudinal shift, run from 42 to 315 cm⁻¹, and number 21. The lowest one's kinetic energy is 97% Se, and the highest one's 90% Se. With the field that a long polar wave brings, the highest frequency in any direction is 318 cm⁻¹."]}, "run_times": {"this_calculation": ["Our DFT code, HSE06 DFPT Γ-point phonons with their ground state (8 atoms, 18 k-points): 2.1 min on 16 vCPUs (AMD EPYC).", "Our DFT code, r²SCAN DFPT Γ-point phonons with their ground state (8 atoms, 18 k-points): 1.8 min on 4 vCPUs (Intel Xeon).", "Our DFT code, r²SCAN DFPT Γ-point phonons with their ground state (8 atoms, 120 k-points): 22 s on 16 vCPUs (AMD EPYC).", "Our DFT code, HSE06 single point (8 atoms, 40 k-points): 16 s on 16 vCPUs (AMD EPYC).", "Our DFT code, HSE06 DFPT permittivity and Born charges with their ground state (8 atoms, 40 k-points): 16 min on 16 vCPUs (AMD EPYC).", "Our DFT code, HSE06 DFPT permittivity and Born charges with their ground state (8 atoms, 189 k-points, 1,008-point k-mesh for the field's response in a reduced basis, 1,344-point k-mesh for the sum of the electric susceptibility, 24-point k-mesh for the exact exchange in that response): 41 min on 32 vCPUs (AMD EPYC).", "Our DFT code, r²SCAN DFPT permittivity and Born charges with their ground state (8 atoms, 40 k-points): 1.8 min on 16 vCPUs (Intel Xeon).", "Our DFT code, r²SCAN DFPT permittivity and Born charges with their ground state (8 atoms, 120 k-points, further k-points of its own for the field's response): 36 s on 16 vCPUs (AMD EPYC).", "Together these used 28 vCPU-hours."]}}